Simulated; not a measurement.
{"formula": "RbMgF3", "space_group": "P6_3/mmc", "property": "point defect", "of": {"defect": "F vacancy", "site": ["F", "6h", 0.5202, 0.0404, 0.25]}, "method": {"name": "r²SCAN supercell at one k-point, searched from several starting structures in PBEsol, corrected for its size, and set against HSE06's band edges", "program": "VASP 6.6.1, with our DFT code for the band edges and the permittivity, and pydefect 0.10.1 for the correction", "known_error": "Seven anion vacancies' levels were 0.6 eV from measured ones on average; formation energies were 0.5 eV off for Schottky and Frenkel pairs, nearly all in halides, and a like calculation of neutral oxygen vacancies was 0.8 eV off."}, "notes": ["The remaining notes are on the crystal's structure and ground state.", "The gap of a halide in r²SCAN is typically 25 to 35% too narrow, by our tests."], "caution": "Some of these results are doubtful; see the notes after them.", "values": {"host_band_gap_eV": 9.3, "stable_charges": [1, 0, -1], "further_charges_may_be_stable": true, "transition_levels": [{"charges": "+1/0", "above_valence_band_eV": 7.2, "below_conduction_band_eV": 2.1}, {"charges": "0/-1", "above_valence_band_eV": 8.81, "below_conduction_band_eV": 0.49}], "formation_energy_with_fermi_level_at_valence_band_top_eV": {"+1": -5.96, "0": 1.24, "-1": 10.05}, "formation_energy_with_fermi_level_in_mid_gap_eV": -1.31, "growth_for_these_energies": {"favours_the_defect": "most", "chemical_potentials_from_elements_at_0_K_eV": {"F": -5.87}, "in_equilibrium_with": ["elemental Mg", "solid Rb₄Mg₃F₁₀ from Alexandria"]}, "opposite_growth": {"chemical_potentials_from_elements_at_0_K_eV": {"F": -1.09}, "in_equilibrium_with": ["F₂ gas at 1000 K and 1 bar"], "adds_to_formation_energy_eV": 4.78}, "unpaired_electrons": {"+1": 0, "0": 1, "-1": 0}, "capture_of_a_carrier": {"charge_before": 0, "captures": "hole", "zero_phonon_line_eV": 7.2, "relaxation_energy_eV": 1.65, "mean_phonon_energy_meV": 48, "huang_rhys_factor": 34.2, "classical_barrier_to_nonradiative_capture_eV": 4.68, "emission_peak_if_radiative_eV": 5.55, "emission_width_at_300_K_eV": 0.78}}, "structure": {"cell": {"a": 5.827, "c": 14.191}, "sites": [["Rb", "2b", 0, 0, 0.25], ["Rb", "4f", "1/3", "2/3", 0.0977], ["Mg", "2a", 0, 0, 0], ["Mg", "4f", "1/3", "2/3", 0.6528], ["F", "6h", 0.5202, 0.0404, 0.25], ["F", "12k", 0.1659, 0.3318, 0.5797]], "relaxed_in": "r²SCAN", "starting_structure": "a calculated one from the Materials Project"}, "ground_state": {"method": "r²SCAN", "program": "our DFT code", "energy_above_hull_meV_per_atom": 0, "magnetic_order": "none"}, "notes_on_the_results": {"notes": ["Charges from +1 to −1 were calculated, in a supercell of 90 atoms whose images lie 10.1 Å apart. There, at one mean-value k-point, away from Γ, VASP relaxed seven defect structures with PBEsol, and then, with r²SCAN, the best at each charge that the defect held. A relaxation stops, often at its first step in the second functional, once it is predicted to gain under 4 meV more in the first or 8 meV in the second, and that gain is counted. One that runs out of steps may have up to 50 meV left. The size correction (after Kumagai and Oba) uses a static permittivity of 5.6 to 6.0 by axis. Of two sites it is on the one that is lowest at a charge of +1, by 0.59 eV in PBEsol. Its other charges were started only there, and on another site its levels may differ.", "Aligned by the mean electrostatic potential, HSE06's valence-band top lies 1.10 eV below r²SCAN's, and its conduction-band bottom 0.19 eV above r²SCAN's, whose gap is 8.00 eV with the supercell's settings. Unless it is said below, a deep level stays put while those edges move, so its depth changes by that edge's shift.", "At a charge of +1, its 2 nearest Mg (at first 2.02 Å away) move about 0.15 Å outwards. At a charge of 0, with one unpaired electron and 84% of the atoms' spin on four Rb, two Mg and two F, its 2 nearest Mg (at first 2.02 Å away) move about 0.05 Å outwards. At a charge of −1, its 2 nearest Mg (at first 2.02 Å away) move about 0.1 Å inwards.", "At a charge of 0 the defect can capture a hole from the valence-band top, which frees 7.20 eV. The atoms then move, by 3.3 amu^½ Å in mass-weighted distance, and give 1.65 eV to phonons, so the emission peaks at 5.55 eV. Of that relaxation, 0.52 eV is the correction for the cell's size, mostly for the ions' polarisation beyond it. The motion and its forces are only those within the cell. By the forces that set off that motion, the phonons' mean energy is 48 meV, and so the Huang–Rhys factor is 34. That makes the band 0.66 eV wide at half its height in the cold, and 0.78 eV at 300 K. The two states' parabolas cross 4.7 eV up, which is the classical barrier to capture without light. Any error in HSE06's gap passes into these energies. Stiff modes rule the phonons' mean energy, so the Huang–Rhys factor is a lower bound. The hole is taken from its band's edge, though by this method it first traps itself in this crystal, by 1.78 eV, which would lower the zero-phonon line by as much. In our tests in GaN, this method's emission peaks were 0.15 to 0.9 eV too low.", "A separate search, for the crystal's doping limits, found this defect lower, with a formation energy at the valence-band top of 9.68 eV at a charge of −1, though perhaps on another site. So a stable charge or a level may be missing or wrong here.", "F₂ is taken as no richer than at 1000 K and 1 bar, and all else is at 0 K. With the Fermi level less than 5.96 eV above the valence-band top its energy is below zero, so it would form until it had pushed the Fermi level back.", "HSE06 often makes so wide a gap too narrow, by a few tenths of an eV or, in the widest, by over 2 eV, so levels may lie further from one edge or both than is given, and one just inside the true gap may be missed. The edges' error also passes into the formation energies of charged states, and of those with a shallow or localised carrier.", "Another form of this crystal is 4 meV per atom lower, so this one may be unstable to a distortion that this supercell can't hold."]}, "run_times": {"this_property": ["Our DFT code, r²SCAN single point (30 atoms, 32 k-points): 17 s on 4 vCPUs (AMD EPYC).", "Our DFT code, HSE06 single point (30 atoms, 32 k-points): 97 s on 16 vCPUs (AMD EPYC).", "Our DFT code, r²SCAN single point with band energies (30 atoms, 50 k-points, bands at 4 k-points): 20 s on 4 vCPUs (AMD EPYC).", "Our DFT code, r²SCAN DFPT Γ-point phonons, permittivity and Born charges with their ground state (30 atoms, 32 k-points, further k-points of its own for the field's response): 47 s on 16 vCPUs (AMD EPYC).", "pydefect, finite-size charge corrections, 8 runs: 2 to 4 s each on 4 vCPUs (Intel Xeon), summing to 18 s.", "Its runs, timed or not, include those on the perfect crystal, and any on an element, but not those behind its hull of competing phases."]}}